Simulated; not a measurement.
{"formula": "Pr3Sn", "space_group": "Pm-3m", "property": "plasma frequency and Fermi velocity", "method": {"name": "r²SCAN", "program": "Our DFT code and BoltzTraP2 26.3.1", "known_error": "In our tests on 28 metals, its plasma frequencies missed the measured ones by 13% in the median and were mostly too high, most of all in the magnets Fe and FeSn, at 1.7 and 2.6 times the measured."}, "notes": ["BoltzTraP2 interpolated the bands from 168 irreducible k-points. The sums over the Fermi surface are at 300 K, without spin–orbit coupling. The plasma frequency is Drude's, unscreened. All electrons are taken to have one mean free path λ, which isn't calculated. Correlations that make electrons heavier are left out.", "The remaining notes are on the crystal's structure and ground state.", "Pr is calculated as trivalent, with its 4f electrons held in the core, so their moment and levels are left out. Its PAW file is pslibrary's, regenerated with an added f projector that was set by agreement with VASP.", "The ground state's values with spin–orbit coupling are our DFT code's without it, plus the changes that VASP finds in r²SCAN, since our DFT code can't add it with our PAW files that hold 4f electrons in the core."], "caution": "The crystal's structure or ground state is in some doubt; see the notes after the results.", "structure": {"cell": {"a": 4.991}, "sites": [["Pr", "3c", 0, 0.5, 0.5], ["Sn", "1a", 0, 0, 0]], "relaxed_in": "r²SCAN", "starting_structure": "a measured one from the Crystallography Open Database"}, "values": {"plasma_frequency_eV": 4.21, "rms_fermi_velocity_1e5_m_per_s": 4.17, "resistivity_times_mean_free_path_1e-16_ohm_m2": 12.2}, "ground_state": {"method": "r²SCAN", "program": "our DFT code", "energy_above_hull_meV_per_atom": 26, "magnetic_order_without_4f_moments": "none", "kind_of_order_is_decided_in_this_method": false}, "notes_on_the_results": {"notes": ["On their own k-mesh, these sums have 1.21 states per eV and atom at the Fermi level.", "The remaining notes are on the crystal's structure and ground state.", "Learned potentials relaxed some other structures of this formula and put them higher, and DFT didn't calculate them, so one may still be lower.", "A rougher run with a net moment of 1 μB held in the primitive cell lay 6.5 meV per atom lower, so a state with moments probably lies lower."]}, "run_times": {"this_property": ["Our DFT code, r²SCAN single point with band energies, 5 runs (4 atoms, 500 k-points): from 8 s (bands at 40 k-points) to 24 s (bands at 320 k-points) on 4 vCPUs, summing to 72 s.", "BoltzTraP2, band interpolation and Boltzmann transport, 3 runs (4 atoms, 6 bands): from 4 s (40 irreducible k-points) to 5 s (168 irreducible k-points) on 4 vCPUs (AMD EPYC), summing to 14 s.", "Together these used 5.7 vCPU-minutes."]}}